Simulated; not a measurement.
{"formula": "CaMnTi2N4", "space_group": "Cmcm", "property": "relaxed structure and formation energy", "method": {"name": "r²SCAN", "program": "dft", "known_error": "On magnetic metals in our tests, it missed measured formation enthalpies by 0.08 eV per atom and volumes by 2% on average. Its competing phases and elements may have used any of our builds. Put on one zero, their energies agreed within 0.13 meV per atom in nine of ten, but about one magnetic run in fifty ended in another state."}, "notes": ["A learned potential took the relaxation's first steps, and DFT finished it. No distortion of lower symmetry was looked for, except any that an order of spins or orbitals brings, so the crystal may be unstable against one.", "The hull is built from a list of measured and predicted phases of these elements, in the same method. Most of those were relaxed by a learned potential and then loosely by DFT, which in a few left the potential's cell as it was.", "In our tests the cohesive energies of 22 transition metals missed by 0.4 eV per atom on average, and a compound carries its elements' errors in proportion.", "The states at the Fermi level are averaged over about 0.1 eV.", "A label such as N1 counts that element's sites, in the structure's order.", "Our list of phases has no other structure of this formula, so none was compared.", "r²SCAN can give a metal moments that are too large, or that the real one lacks, and can choose the wrong order."], "caution": "Some of these results are doubtful; see the notes after them.", "values": {"formation_energy_eV_per_atom": -1.349, "energy_above_hull_meV_per_atom": 107, "cohesive_energy_eV_per_atom": 5.58, "band_gap_eV": 0.0, "states_at_fermi_level_per_eV_per_atom": 0.35, "unenhanced_sommerfeld_coefficient_mJ_per_K2_per_mol_of_atoms": 0.82, "density_g_per_cm3": 4.67, "volume_Å3_per_atom": 10.98, "magnetic_order": "antiferromagnetic", "kind_of_order_is_decided_in_this_method": true, "net_moment_μB_per_formula_unit": 0.0, "dimensions_of_bonding": 3, "is_polar": false, "nearest_neighbours_Å": {"Mn–N": 1.84, "Ti–N": 1.93, "Ca–N": 2.37}, "neighbours": {"Ca": "8 N (2 at 2.37, 4 at 2.59 and 2 at 2.93 Å) and 3 Mn (1 at 2.83 and 2 at 2.89 Å) [1 more N at 3.47 Å]", "Mn": "4 N (2 at 1.84 and 2 at 1.87 Å), 4 Ti at 2.77 Å, 3 Ca (1 at 2.83 and 2 at 2.89 Å) and 2 Mn at 3.07 Å [MnN₄ tetrahedron]", "Ti": "6 N at 1.93 to 2.38 Å, 2 Mn at 2.77 Å and 5 Ti (1 at 2.91, 2 at 3.05 and 2 at 3.07 Å) [TiN₆ octahedron, uneven bonds, angles 82 to 102°]", "N1": "4 Ti at 2.12 Å and 2 Ca at 2.93 Å", "N2": "2 Mn at 1.84 Å (113° apart), 2 Ca at 2.37 Å and 2 Ti at 2.38 Å", "N3": "1 Mn at 1.87 Å, 3 Ti (1 at 1.93 and 2 at 2.19 Å) and 2 Ca at 2.59 Å"}, "shortest_distances_of_other_pairs_Å": {"Ca–Ca": 3.07, "Ca–Ti": 3.5}, "lowest_mixture_of_other_formulas": [{"formula": "CaTiN2", "space_group": "Pmmn", "share_of_atoms": 0.438, "formation_energy_eV_per_atom": -1.64}, {"formula": "Ti9N10", "space_group": "P-1", "share_of_atoms": 0.297, "formation_energy_eV_per_atom": -1.882, "structure_is_from": "our own calculations"}, {"formula": "CaMn4N4", "space_group": "I4/m", "share_of_atoms": 0.141, "formation_energy_eV_per_atom": -0.755, "structure_is_from": "our own calculations"}, {"formula": "MnN", "space_group": "Fm-3m", "share_of_atoms": 0.125, "formation_energy_eV_per_atom": -0.587, "structure_is_from": "the Materials Project"}], "energy_above_that_mixture_meV_per_atom": 107}, "structure": {"cell": {"a": 3.073, "b": 10.545, "c": 10.841}, "sites": [["Ca", "4c", 0, 0.1043, 0.25], ["Mn", "4c", 0, 0.8363, 0.25], ["Ti", "8f", 0, 0.3681, 0.0393], ["N", "4a", 0, 0, 0], ["N", "4c", 0, 0.4331, 0.25], ["N", "8f", 0, 0.263, 0.6067]], "relaxed_in": "r²SCAN", "before_relaxation": {"source": "a calculated one from the Alexandria database", "space_group": "Cmcm", "cell": {"a": 3.079, "b": 10.589, "c": 10.697}, "sites": [["Ca", "4c", 0, 0.1084, 0.25], ["Mn", "4c", 0, 0.8426, 0.25], ["Ti", "8f", 0, 0.3672, 0.0393], ["N", "4a", 0, 0, 0], ["N", "4c", 0, 0.4288, 0.25], ["N", "8f", 0, 0.2611, 0.6113]]}}, "notes_on_the_results": {"notes": ["Through its 8 N, Ca shares faces with 2 Ca, edges with 3 Mn and 10 Ti, and corners with 2 Ca, 2 Mn and 4 Ti. Through its 4 N, Mn shares edges with 3 Ca and 4 Ti, and corners with 2 Ca, 2 Mn (Mn–N–Mn 113°) and 2 Ti. Through its 6 N, Ti shares edges with 5 Ca, 2 Mn and 5 Ti, and corners with 2 Ca, 1 Mn and 3 Ti (Ti–N–Ti 147 to 180°).", "The formation energy is relative to fcc Ca, antiferromagnetic δ-Mn (lower in r²SCAN than its usual form), ω-Ti (lower in r²SCAN than its usual form) and N₂ molecules.", "Without a U, r²SCAN may turn an insulating nitride with moments into a metal: in our tests HSE06 opened a gap of over 0.3 eV in 12 of 40 such metals."]}, "run_times": {"relaxation_and_ground_state": ["The learned potential PET-OMat, first guess at the structure, which DFT may not use (16 atoms): 10 s on 4 vCPUs (AMD EPYC).", "r²SCAN single point, 2 runs (16 atoms): 23 s (324 k-points, light settings) and 28 s (80 k-points, spin-polarised) on 4 vCPUs (AMD EPYC).", "r²SCAN single point, 22 runs (spin-polarised): from 11 s (16 atoms, 240 k-points, light settings) to 87 s (32 atoms, 280 k-points) on 16 vCPUs (AMD EPYC), summing to 12 min.", "r²SCAN relaxation, 6 runs: from 16 s (16 atoms, 240 k-points, 7 steps) to 2.5 min (32 atoms, 280 k-points, spin-polarised, 4 steps) on 16 vCPUs (AMD EPYC), summing to 6.5 min.", "r²SCAN single point with band energies (32 atoms, 280 k-points, bands at 379 k-points, spin-polarised): 2.0 min on 16 vCPUs (AMD EPYC).", "Together these used 5.7 vCPU-hours."]}}